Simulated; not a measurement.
{"formula": "Tl2CrPu3O12", "space_group": "C2/m", "property": "magnetic ground state among collinear orders", "method": {"name": "r²SCAN", "program": "dft", "known_error": "On compounds of Ce, Yb and the actinides in our tests, it told rightly whether a magnet has a net moment or is an antiferromagnet in 29 of 41, and gave moments to 30 of 43 that have no magnetic order."}, "notes": ["The moments are spins alone, and a site's is that within a sphere whose radius is about 0.4 of its atom's shortest bond.", "A label such as Pu2 counts that element's sites, in the structure's order.", "The values with spin–orbit coupling rest on a further run, with no atom moved and the spins started along c. All the others leave it out. A small change in an actinide's spin doesn't show that the coupling matters little.", "A partly filled 5f shell has several states in r²SCAN, and a calculation can end in one that is up to 0.1 eV per atom above the lowest, with another gap and another ranking of the magnetic orders. An order of the 5f electrons can distort a crystal far more here than it really does: in our tests it strained a cubic one by 3.5%.", "The moments on plutonium are the spins alone, without the orbital moment, which opposes the spin and is usually as large or larger. The real moments on plutonium, and their order, may be quite different, or they may vanish.", "r²SCAN puts the filled 5f levels of plutonium too high and the empty ones too low, so the real gap may be much wider than r²SCAN's, as it was by 1.5 to 2 eV in our tests of three dioxides."], "caution": "Some of these results are doubtful; see the notes after them.", "values": {"magnetic_order": "ferromagnetic", "kind_of_order_is_decided_in_this_method": true, "net_moment_μB_per_formula_unit": 8.0, "magnetisation_T": 0.31, "site_moments_μB": {"Cr": 2.13, "Pu2": 2.01, "Pu1": 1.45, "O1": -0.1, "O3": -0.14, "O2": -0.14, "O4": -0.1}, "with_spin_orbit": {"sizes_of_spin_moments_μB": {"Cr": 2.14, "Pu": {"from": 1.33, "to": 1.84}}, "net_spin_moment_μB_per_formula_unit": 7.7}, "without_it_on_the_same_k_points": {"sizes_of_spin_moments_μB": {"Cr": 2.13, "Pu": {"from": 1.45, "to": 2.01}}, "net_spin_moment_μB_per_formula_unit": 8.0}, "list_of_orders_from_another_structure_or_filling": [{"order": "parallel spins", "energy_meV_per_magnetic_atom": 0}, {"order": "spins opposed in none of the Cr–Pu2 pairs at 3.63 Å, half of the Cr–Pu1 pairs at 3.71 Å and none of the Pu2–Pu2 pairs at 3.89 Å", "energy_meV_per_magnetic_atom": 8.9}, {"order": "spins opposed in none of the Cr–Pu2 pairs at 3.63 Å, all of the Cr–Pu1 pairs at 3.71 Å and none of the Pu2–Pu2 pairs at 3.89 Å", "energy_meV_per_magnetic_atom": 12.9}, {"order": "Cr opposed to Pu (spins opposed in all of the Cr–Pu2 pairs at 3.63 Å, all of the Cr–Pu1 pairs at 3.71 Å and none of the Pu2–Pu2 pairs at 3.89 Å)", "energy_meV_per_magnetic_atom": 57}]}, "structure": {"cell": {"a": 12.272, "b": 7.77, "c": 7.415, "beta": 120.8}, "sites": [["Tl", "4i", 0.3219, 0, 0.5071], ["Cr", "2a", 0, 0, 0], ["Pu", "2c", 0, 0, 0.5], ["Pu", "4e", 0.25, 0.25, 0], ["O", "4i", 0.0574, 0, 0.2934], ["O", "4i", 0.3233, 0, 0.0769], ["O", "8j", 0.1247, 0.1788, 0.0614], ["O", "8j", 0.1307, 0.1823, 0.6634]], "relaxed_in": "r²SCAN", "starting_structure": "a calculated one from the Alexandria database"}, "ground_state": {"method": "r²SCAN", "program": "dft", "energy_above_hull_meV_per_atom": 188}, "notes_on_the_results": {"notes": ["By their coarse meshes of k-points, the list's energies can be several meV off.", "The runs in the list of orders had another structure, spin state or filling of the orbitals than the ground state, so their energies don't measure the coupling of its spins.", "The crystal's relaxation moved far from the starting structure.", "The crystal's relaxation began in space group R-3m with 18 atoms in the primitive cell, and didn't keep that symmetry.", "The pairs that O bridges at over 140° are Cr–O–Pu at 3.63 Å (142°) and 3.71 Å (144°).", "This is the lowest state found from 17 collinear starts. The list's distances and energies, per Cr or Pu atom, are from rougher runs with fewer k-points, on one structure close to the final one. With the two compared states relaxed and with the full k-points, the best other state lies 7.8 meV per Cr or Pu atom higher. The list leaves out further states, from +38 up.", "The starting structure's symmetry leaves electrons in a partly filled degenerate level, so strains that split it were tried too, and led to this state.", "Parallel spins gain 82 meV per Cr or Pu atom on leaving the crystal's symmetry, under which the electrons share a degenerate level's orbitals equally. That comes from filling some of those orbitals rather than others, together with the distortion, and mostly from the filling if the atoms hardly move."]}}